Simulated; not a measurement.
{"formula": "CsCdHSe2", "space_group": "Cmme", "property": "electric field gradients and quadrupole couplings", "method": {"name": "r²SCAN+rVV10", "program": "dft", "known_error": "In our tests on 74 crystals, 83 quadrupole couplings of various elements lay typically 10% from the measured ones, and within 25% four times in five, though small ones can be far off."}, "notes": ["The gradients are for atoms at rest. Vzz is the tensor's principal value of largest size. A coupling is the size of eQVzz/h, for the isotope's tabulated quadrupole moment Q (Stone, IAEA, INDC(NDS)-0833, 2021).", "Our tests had no ²H.", "The remaining notes are on the crystal's structure and ground state.", "The gap in r²SCAN+rVV10 is typically 20 to 30% too narrow, by our tests."], "structure": {"cell": {"a": 6.69, "b": 14.065, "c": 5.688}, "sites": [["Cs", "4g", 0, 0.25, 0.2335], ["Cd", "4a", 0.25, 0, 0], ["H", "4d", 0, 0, 0.5], ["Se", "8m", 0, 0.0931, 0.7171]], "relaxed_in": "r²SCAN+rVV10", "starting_structure": "a calculated one from the Alexandria database"}, "values": {"sites": {"Cs": {"Vzz_1e21_V_per_m2": 6.1, "asymmetry": 0.3, "Vzz_axis": "along a", "isotope": "133Cs", "quadrupole_coupling_size_MHz": 0.506, "highest_NQR_line_MHz": 0.107}, "Cd": {"Vzz_1e21_V_per_m2": 4.41, "asymmetry": 0.06}, "H": {"Vzz_1e21_V_per_m2": 0.23, "asymmetry": 0.17, "isotope": "2H", "quadrupole_coupling_size_MHz": 0.016, "highest_NQR_line_MHz": 0.012}, "Se": {"Vzz_1e21_V_per_m2": 6.45, "asymmetry": 0.12}}}, "ground_state": {"method": "r²SCAN+rVV10", "program": "dft", "energy_above_hull_meV_per_atom": 57, "magnetic_order": "none"}, "run_times": {"this_property": ["r²SCAN+rVV10 single point with electric field gradients (10 atoms, 160 k-points): 32 s on 4 vCPUs (Intel Xeon)."]}}